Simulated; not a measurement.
{"formula": "Hf4Zn2CN", "space_group": "P-3m1", "property": "relaxed structure and formation energy", "method": {"name": "r²SCAN", "program": "dft", "known_error": "On alloys and other crystals with few anions or none in our tests, it missed measured formation enthalpies by 0.05 eV per atom and volumes by 1.5% on average. Its competing phases and elements may have used any of our builds. Put on one zero, their energies agreed within 0.13 meV per atom in nine of ten, but about one magnetic run in fifty ended in another state."}, "notes": ["A learned potential took the relaxation's first steps, and DFT finished it. No distortion of lower symmetry was looked for, except any that an order of spins or orbitals brings, so the crystal may be unstable against one.", "The values with spin–orbit coupling rest on a further run, with no atom moved. All the others leave it out.", "The hull is built from a list of measured and predicted phases of these elements, in the same method. Most of those were relaxed by a learned potential and then loosely by DFT, which in a few left the potential's cell as it was.", "In our tests the cohesive energies of 22 transition metals missed by 0.4 eV per atom on average, and a compound carries its elements' errors in proportion.", "The states at the Fermi level are averaged over about 0.1 eV.", "A label such as Hf1 counts that element's sites, in the structure's order.", "The formation energy is relative to hcp Hf, hcp Zn, graphite and N₂ molecules.", "Our list of phases has no other structure of this formula, so none was compared."], "structure": {"cell": {"a": 3.242, "c": 13.985}, "sites": [["Hf", "2d", "1/3", "2/3", 0.0902], ["Hf", "2d", "1/3", "2/3", 0.4119], ["Zn", "2d", "1/3", "2/3", 0.7473], ["C", "1a", 0, 0, 0], ["N", "1b", 0, 0, 0.5]], "relaxed_in": "r²SCAN", "before_relaxation": {"source": "a calculated one from the Open Quantum Materials Database", "space_group": "P-3m1", "cell": {"a": 3.248, "c": 14.068}, "sites": [["Hf", "2d", "1/3", "2/3", 0.0893], ["Hf", "2d", "1/3", "2/3", 0.4124], ["Zn", "2d", "1/3", "2/3", 0.7478], ["C", "1a", 0, 0, 0], ["N", "1b", 0, 0, 0.5]]}}, "values": {"formation_energy_eV_per_atom": -0.821, "energy_above_hull_meV_per_atom": 116, "cohesive_energy_eV_per_atom": 5.92, "band_gap_eV": 0.0, "states_at_fermi_level_per_eV_per_atom": 0.44, "unenhanced_sommerfeld_coefficient_mJ_per_K2_per_mol_of_atoms": 1.04, "density_g_per_cm3": 11.36, "volume_Å3_per_atom": 15.91, "magnetic_order": "none", "formation_energy_with_spin_orbit_eV_per_atom": -0.822, "band_gap_with_spin_orbit_eV": 0.0, "states_at_fermi_level_with_spin_orbit_per_eV_per_atom": 0.45, "dimensions_of_bonding": 3, "is_polar": false, "nearest_neighbours_Å": {"Hf–N": 2.24, "Hf–C": 2.26, "Hf–Zn": 2.91}, "neighbours": {"Hf1": "3 C at 2.26 Å, 3 Zn at 2.94 Å and 9 Hf (3 at 3.14 and 6 at 3.24 Å)", "Hf2": "3 N at 2.24 Å, 3 Zn at 2.91 Å and 9 Hf (3 at 3.10 and 6 at 3.24 Å)", "Zn": "6 Hf (3 at 2.91 and 3 at 2.94 Å) and 6 Zn at 3.24 Å [anticuboctahedron]", "C": "6 Hf at 2.26 Å [CHf₆ octahedron]", "N": "6 Hf at 2.24 Å [NHf₆ octahedron]"}, "lowest_mixture_of_other_formulas": [{"formula": "Hf3ZnN", "space_group": "Cmcm", "share_of_atoms": 0.312, "formation_energy_eV_per_atom": -0.98, "structure_is_from": "the Materials Project"}, {"formula": "Hf3Zn3C", "space_group": "Fd-3m", "share_of_atoms": 0.292, "formation_energy_eV_per_atom": -0.543, "structure_is_from": "the Materials Project"}, {"formula": "Hf3C2N", "space_group": "Immm", "share_of_atoms": 0.25, "formation_energy_eV_per_atom": -1.428, "structure_is_from": "Alexandria"}, {"formula": "Hf3Zn3N", "space_group": "Fd-3m", "share_of_atoms": 0.146, "formation_energy_eV_per_atom": -0.796, "structure_is_from": "the Materials Project"}], "energy_above_that_mixture_meV_per_atom": 116}, "notes_on_the_results": {"notes": ["Through its 3 C, Hf1 shares edges with 3 Hf, and corners with 9 Hf (Hf–C–Hf 92 to 180°). Through its 3 N, Hf2 shares edges with 3 Hf, and corners with 9 Hf (Hf–N–Hf 93 to 180°). That count leaves out Zn.", "No lower state came from starting with parallel spins."]}, "run_times": {"relaxation_and_ground_state": ["The learned potential PET-MAD, first guess at the structure, which DFT may not use (8 atoms): 15 s on 4 vCPUs (Intel Xeon).", "r²SCAN single point, 5 runs (8 atoms): from 11 s (288 k-points, light settings) to 26 s (900 k-points) on 4 vCPUs (Intel Xeon), summing to 1.7 min.", "r²SCAN relaxation (8 atoms, 432 k-points, 6 steps): 7 s on 16 vCPUs (AMD EPYC).", "r²SCAN single point with band energies (8 atoms, 432 k-points, bands at 221 k-points): 13 s on 16 vCPUs (AMD EPYC).", "r²SCAN single point with density of states (8 atoms, 225 k-points, 1,800-point k-mesh for the density of states): 29 s on 4 vCPUs (Intel Xeon).", "r²SCAN+SOC single point with density of states (8 atoms, 225 k-points, 1,800-point k-mesh for the density of states): 20 s on 16 vCPUs (AMD EPYC).", "Together these used 20 vCPU-minutes."]}}